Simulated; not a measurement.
{"formula": "C16H18O2S", "space_group": "P2_1", "property": "relaxed structure and formation energy", "method": {"name": "r²SCAN+rVV10", "program": "dft", "known_error": "On molecular and organic crystals with hydrogen in our tests, none with a Hubbard U, it put 14 formation energies 0.1 eV per atom below their measured enthalpies, and made volumes 5% too small, on average. Its competing phases and elements may have used any of our builds. Put on one zero, their energies agreed within 0.13 meV per atom in nine of ten, but about one magnetic run in fifty ended in another state."}, "notes": ["The hull is built from a list of measured and predicted phases of these elements, in the same method. Most of those were relaxed by a learned potential and then loosely by DFT, which in a few left the potential's cell as it was.", "The formation energy leaves out zero-point energy, which matters with so much hydrogen.", "The cohesive energy is relative to free atoms, and not to free molecules.", "An organic compound can lie far above the hull and still keep, since its bonds change only over high barriers.", "The groups are judged by their atoms' distances, and leave out bonds to metals.", "A label such as C1 counts that element's sites, in the structure's order.", "The formation energy is relative to graphite, H₂ molecules, O₂ molecules and orthorhombic S₈.", "Our list of phases has no other structure of this formula, so none was compared.", "In a crystal of molecules, the gap in r²SCAN+rVV10 was typically 35 to 45% narrower than by G₀W₀ in our tests."], "caution": "Some of these results are doubtful; see the notes after them.", "structure": {"cell": {"a": 8.309, "b": 5.207, "c": 16.218, "beta": 105.15}, "sites": [["C", "2a", -0.0332, 0, 0.2669], ["C", "2a", 0.1574, 0.3537, 0.5791], ["C", "2a", 0.1606, 0.0422, 0.9842], ["C", "2a", 0.1714, 0.3689, 0.4961], ["C", "2a", 0.1934, 0.0541, 0.905], ["C", "2a", 0.2135, 0.5264, 0.7302], ["C", "2a", 0.2342, 0.5346, 0.6408], ["C", "2a", 0.2242, 0.2302, 0.0455], ["C", "2a", 0.2642, 0.5669, 0.4726], ["C", "2a", 0.2928, 0.2505, 0.8859], ["C", "2a", 0.253, 0.3901, 0.1849], ["C", "2a", 0.3282, 0.7278, 0.6166], ["C", "2a", 0.3442, 0.7459, 0.5334], ["C", "2a", 0.3203, 0.4306, 0.0267], ["C", "2a", 0.3556, 0.437, 0.9475], ["C", "2a", 0.3653, 0.7729, 0.3657], ["H", "2a", -0.0219, 0.0013, 0.2013], ["H", "2a", 0.0216, 0.8219, 0.2971], ["H", "2a", 0.0381, 0.1618, 0.3011], ["H", "2a", 0.0858, 0.1974, 0.596], ["H", "2a", 0.086, 0.8884, 0], ["H", "2a", 0.11, 0.2287, 0.4489], ["H", "2a", 0.142, 0.9089, 0.8575], ["H", "2a", 0.2675, 0.7016, 0.7632], ["H", "2a", 0.2067, 0.5825, 0.1638], ["H", "2a", 0.2127, 0.3365, 0.2411], ["H", "2a", 0.3185, 0.9614, 0.3782], ["H", "2a", 0.388, 0.8708, 0.6632], ["H", "2a", 0.3521, 0.7523, 0.2975], ["H", "2a", 0.3697, 0.5803, 0.0726], ["H", "2a", 0.4172, 0.8997, 0.5168], ["H", "2a", 0.3893, 0.3898, 0.2003], ["H", "2a", 0.4334, 0.59, 0.934], ["H", "2a", 0.4969, 0.7579, 0.4001], ["O", "2a", 0.1853, 0.2035, 0.1213], ["O", "2a", 0.27, 0.5711, 0.3894], ["S", "2a", 0.3421, 0.2562, 0.7861]], "relaxed_in": "r²SCAN+rVV10", "before_relaxation": {"source": "a measured one from the Crystallography Open Database", "space_group": "P2_1", "cell": {"a": 8.102, "b": 5.309, "c": 16.881, "beta": 97.06}, "sites": [["C", "2a", 0.0003, 0, 0.2597], ["C", "2a", 0.1349, 0.3457, 0.5839], ["C", "2a", 0.161, 0.0832, 0.9859], ["C", "2a", 0.1613, 0.362, 0.5041], ["C", "2a", 0.1764, 0.0845, 0.9057], ["C", "2a", 0.1774, 0.5119, 0.7271], ["C", "2a", 0.2059, 0.5212, 0.6395], ["C", "2a", 0.2412, 0.2698, 0.0353], ["C", "2a", 0.2595, 0.5537, 0.4792], ["C", "2a", 0.2725, 0.2623, 0.873], ["C", "2a", 0.2946, 0.4391, 0.1669], ["C", "2a", 0.3042, 0.707, 0.6139], ["C", "2a", 0.3313, 0.7263, 0.5344], ["C", "2a", 0.336, 0.452, 0.0039], ["C", "2a", 0.3515, 0.4492, 0.923], ["C", "2a", 0.3786, 0.7539, 0.3738], ["H", "2a", 0.0087, 0.004, 0.2023], ["H", "2a", 0.0496, 0.8436, 0.2826], ["H", "2a", 0.0598, 0.1446, 0.2856], ["H", "2a", 0.0679, 0.2139, 0.6007], ["H", "2a", 0.0966, 0.9571, 0.0077], ["H", "2a", 0.1122, 0.2419, 0.4667], ["H", "2a", 0.1197, 0.9605, 0.8721], ["H", "2a", 0.225, 0.6698, 0.753], ["H", "2a", 0.2579, 0.6065, 0.1475], ["H", "2a", 0.2629, 0.413, 0.2205], ["H", "2a", 0.3331, 0.9176, 0.3869], ["H", "2a", 0.355, 0.8255, 0.6514], ["H", "2a", 0.38, 0.742, 0.3159], ["H", "2a", 0.3902, 0.5783, 0.0375], ["H", "2a", 0.3991, 0.8577, 0.518], ["H", "2a", 0.4157, 0.4269, 0.1689], ["H", "2a", 0.4162, 0.5749, 0.9012], ["H", "2a", 0.4922, 0.7371, 0.4008], ["O", "2a", 0.2177, 0.2515, 0.1141], ["O", "2a", 0.2774, 0.5574, 0.3995], ["S", "2a", 0.3022, 0.2501, 0.7708]]}}, "values": {"formation_energy_eV_per_atom": -0.124, "energy_above_hull_meV_per_atom": 170, "cohesive_energy_eV_per_atom": 4.83, "band_gap_eV": 3.37, "gap_is_direct": false, "least_direct_gap_eV": 3.4, "density_g_per_cm3": 1.35, "volume_Å3_per_atom": 9.15, "magnetic_order": "none", "covalent_groups_of_non_metals_per_formula_unit": {"C16H18O2S": 1}, "dimensions_of_bonding": 0, "is_polar": true, "nearest_neighbours_Å": {"C–H": 1.08, "C–O": 1.36, "C–C": 1.38, "C–S": 1.77}, "neighbours": {"C1": "3 H at 1.09 Å and 1 C at 1.52 Å", "C2, C3, C4, C5, C12, C13, C14 and C15": "1 H at 1.08 Å and 2 C at 1.38 to 1.40 Å (C–C–C 119 to 122°)", "C6": "1 H at 1.09 Å, 2 C at 1.50 and 1.52 Å (C–C–C 113°) and 1 S at 1.85 Å", "C7": "3 C (1 at 1.39, 1 at 1.40 and 1 at 1.50 Å)", "C8 and C9": "1 O at 1.36 Å and 2 C at 1.39 to 1.40 Å", "C10": "2 C at 1.39 and 1.40 Å (119° apart) and 1 S at 1.77 Å", "C11 and C16": "3 H at 1.09 to 1.10 Å and 1 O at 1.42 to 1.43 Å", "H1, H2, H3, H4, H5, H6, H7, H8, H9, H10, H11, H12, H13, H14, H15, H16, H17 and H18": "1 C at 1.08 to 1.10 Å", "O1 and O2": "2 C at 1.36 to 1.43 Å (116° apart)", "S": "2 C at 1.77 and 1.85 Å (103° apart)"}, "lowest_mixture_of_other_formulas": [{"formula": "CH4", "space_group": "I-43m", "share_of_atoms": 0.473, "formation_energy_eV_per_atom": -0.258, "structure_is_from": "the Materials Project"}, {"formula": "C", "share_of_atoms": 0.338}, {"formula": "H2O", "space_group": "R-3", "share_of_atoms": 0.162, "formation_energy_eV_per_atom": -1.067, "structure_is_from": "the Materials Project"}, {"formula": "S", "share_of_atoms": 0.027}], "energy_above_that_mixture_meV_per_atom": 170}, "measured": ["Measured at 123 K: a = 8.102 Å, b = 5.309 Å, c = 16.881 Å and β = 97.06° (Brondel et al., CrystEngComm, 2010; COD 7212433). The relaxed volume is 6.0% smaller. In the measured cell, the relaxed fractional coordinates put the farthest atom 0.68 Å from its measured place."], "notes_on_the_results": {"notes": ["DFT reaches this structure both by itself and after a learned potential has taken the relaxation's first steps. No distortion of lower symmetry was looked for, except any that an order of spins or orbitals brings, so the crystal may be unstable against one.", "The crystal's relaxation moved far from the starting structure.", "Its volume ends 6% smaller than in the measured structure from which it began. The calculation leaves out thermal and zero-point expansion.", "The strongest bonds, judged by their lengths, form separate C₁₆H₁₈O₂S groups, and the shortest contact between those is H–H at 2.15 Å. Between atoms other than H it is C–O at 3.42 Å.", "No moments survive from a start with parallel spins.", "The band gap is indirect, from the zone-boundary point k = (0.5, 0.5, −0.5) to the zone-boundary point k = (0.5, 0, −0.5). The least direct gap lies at the zone-boundary point k = (0.5, 0, −0.5). Here k is in the reciprocal axes of the conventional cell."]}, "run_times": {"relaxation_and_ground_state": ["The learned potential PET-MAD, first guess at the structure, which DFT may not use (74 atoms): 54 s on 4 vCPUs (AMD EPYC).", "r²SCAN+rVV10 single point, 2 runs (74 atoms, spin-polarised): 28 s (12 k-points) and 32 s (18 k-points) on 16 vCPUs (Intel Xeon).", "r²SCAN+rVV10 relaxation, 6 runs (74 atoms): from 13 s (18 k-points, 2 steps) to 2.5 min (18 k-points, 16 steps) on 16 vCPUs (Intel Xeon), summing to 5.5 min.", "r²SCAN+rVV10 single point with band energies, 3 runs (74 atoms, 18 k-points): from 19 s (bands at 43 k-points) to 63 s (bands at 40 k-points) on 16 vCPUs, summing to 1.9 min.", "Together these used 2.3 vCPU-hours."]}}